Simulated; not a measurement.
{"formula": "HfTiSbAs", "space_group": "P6_3mc", "property": "plasma frequency and Fermi velocity", "method": {"name": "r²SCAN", "program": "The DFT code and BoltzTraP2 26.3.1", "known_error": "In our tests on 28 metals, its plasma frequencies missed the measured ones by 13% in the median and were mostly too high, most of all in the magnets Fe and FeSn, at 1.7 and 2.6 times the measured."}, "notes": ["BoltzTraP2 interpolated the bands from 1736 irreducible k-points. The sums over the Fermi surface are at 300 K, without spin–orbit coupling. The plasma frequency is Drude's, unscreened. All electrons are taken to have one mean free path λ, which isn't calculated. Correlations that make electrons heavier are left out."], "structure": {"cell": {"a": 3.829, "c": 12.86}, "sites": [["Hf", "2b", "1/3", "2/3", 0], ["Ti", "2b", "1/3", "2/3", 0.2859], ["Sb", "2b", "1/3", "2/3", 0.6485], ["As", "2a", 0, 0, 0.3859]], "relaxed_in": "r²SCAN", "starting_structure": "a calculated one from the Open Quantum Materials Database"}, "values": {"plasma_frequency_eV": 2.26, "rms_fermi_velocity_1e5_m_per_s": 3.51, "resistivity_times_mean_free_path_1e-16_ohm_m2": 36.7, "lowest_plasma_frequency_eV": 1.99, "highest_plasma_frequency_eV": 2.38, "resistivity_times_mean_free_path_along_best_axis_1e-16_ohm_m2": 32.8, "resistivity_times_mean_free_path_along_worst_axis_1e-16_ohm_m2": 47.7}, "ground_state": {"method": "r²SCAN", "program": "dft", "energy_above_hull_meV_per_atom": 0, "magnetic_order": "none"}, "notes_on_the_results": {"notes": ["The plasma frequency is 2.38 eV in the ab plane and 1.99 along c, with a root mean square of 2.26. On their own k-mesh, these sums have 0.32 states per eV and atom at the Fermi level.", "The resistivity times λ is 32.8 × 10⁻¹⁶ Ω m² in the ab plane and 47.7 along c, with a harmonic mean of 36.7."]}, "run_times": {"this_property": ["r²SCAN single point with band energies, 2 runs (8 atoms, 300 k-points): 22 s (bands at 57 k-points) and 30 s (bands at 99 k-points) on 4 vCPUs (AMD EPYC).", "r²SCAN single point with band energies, 4 runs (8 atoms, 300 k-points): from 15 s (bands at 244 k-points) to 35 s (bands at 684 k-points) on 16 vCPUs (AMD EPYC), summing to 94 s.", "BoltzTraP2, band interpolation and Boltzmann transport, 5 runs (8 atoms, 8 bands): from 5 s (57 irreducible k-points) to 35 s (1,736 irreducible k-points) on 4 vCPUs (AMD EPYC), summing to 62 s.", "r²SCAN single point with band energies, 3 runs (8 atoms, 300 k-points): from 23 s (bands at 320 k-points) to 58 s (bands at 1,736 k-points) on 16 vCPUs (AMD EPYC), summing to 1.8 min.", "Together these used 61 vCPU-minutes."]}}